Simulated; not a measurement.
{"formula": "LaCu2Si2", "space_group": "I4/mmm", "property": "phonon-limited electrical resistivity", "method": {"name": "Harmonic phonons and their coupling to the electrons by linear response in r²SCAN, without spin–orbit coupling, and then the Boltzmann equation, whose result our own script scales to the converged plasma energy", "program": "dft", "known_error": "In our tests it gave 0.35 to 1.6 times the measured resistivities of 37 compounds, and typically 0.85 times."}, "notes": ["The mesh of phonons stands for a supercell 12 Å wide. The electrons' smearing of 0.4 eV, with which the phonons were calculated, can hide a weak charge-density wave. For the sums over the Fermi surface, the phonons and their coupling were interpolated onto a much denser mesh.", "The resistivity that is given without an axis is the inverse of the conductivity's mean over directions, the mean free path is a mean too, and the plasma energy a root mean square.", "In our tests on 20 superconductors, λ in r²SCAN was typically 1.5 times the value inferred from experiment."], "caution": "Some of these results are doubtful; see the notes after them.", "values": {"resistivity_300K_microohm_cm": 13, "resistivity_by_axis_300K_microohm_cm": {"a": 13, "c": 12}, "resistivity_rise_300K_percent_per_K": 0.38, "resistivity_77K_microohm_cm": 1.8, "resistivity_of_8nm_wire_along_best_of_three_axes_300K_microohm_cm": 28, "current_weighted_mean_free_path_300K_nm": 13, "drude_lifetime_300K_fs": 15, "electronic_thermal_conductivity_by_wiedemann_franz_300K_W_per_m_K": 57, "plasma_energy_eV": 5.0, "plasma_energy_by_axis_eV": {"a": 5.0, "c": 5.1}, "root_mean_square_fermi_speed_1e6_m_per_s": 0.76, "states_of_both_spins_at_fermi_level_per_eV_per_atom": 0.28, "electron_phonon_coupling_lambda": 0.29, "transport_electron_phonon_coupling": 0.3, "phonon_energy_below_which_half_of_the_transport_coupling_lies_meV": 16, "phonon_energy_below_which_half_of_the_resistivity_at_77K_lies_meV": 13}, "structure": {"cell": {"a": 4.153, "c": 9.875}, "sites": [["La", "2a", 0, 0, 0], ["Cu", "4d", 0, 0.5, 0.25], ["Si", "4e", 0, 0, 0.3765]], "relaxed_in": "r²SCAN", "starting_structure": "a calculated one from the Materials Project"}, "ground_state": {"method": "r²SCAN", "program": "dft", "energy_above_hull_meV_per_atom": 0, "magnetic_order": "none"}, "notes_on_the_results": {"notes": ["In μΩ cm, the resistivity is 1207 times the transport coupling, λ_tr, over the square of the plasma energy in eV, times 0.93 for how fully 300 K excites the phonons, and times 0.98 for the rest: the current favours the states that scatter least, and the bands change within kT of the Fermi level. The rise with temperature and the value at 77 K are by Ziman's formula, which at 77 K lay 10 to 80% above the full Boltzmann equation in our tests.", "The wire is a square one along c, the best of three directions at right angles, whose walls scatter every electron diffusely. Wires in other directions may differ: in our two tests on cubic metals, they gave up to 7% more in NiAl, and about twice as much in ReO₃.", "The mean free path isn't scaled to the converged plasma energy, and its convergence with the mesh for the Fermi surface wasn't checked. With an eighth of the points on the mesh for the Fermi surface, the resistivity comes out 1% lower, and changes by up to 2% along single directions, and the wire's differs by 2%. The full mesh's density of states is within 3% of the converged one. The phonons' own mesh wasn't refined. At q = (0.5, 0, 0.5) in the reciprocal axes of the cell that is given, where a distortion would double the primitive cell, the phonons are merely interpolated, so an instability there could be missed.", "The remaining notes are on the crystal's structure and ground state.", "Learned potentials relaxed some other structures of this formula and put them higher, and DFT didn't calculate them, so one may still be lower."]}, "run_times": {"this_property": ["r²SCAN single point, 2 runs (5 atoms): 6 s (128 k-points) and 10 s (1,125 k-points) on 4 vCPUs (AMD EPYC).", "r²SCAN relaxation (5 atoms, 512 k-points, 2 steps): 10 s on 4 vCPUs (AMD EPYC).", "r²SCAN DFPT electron–phonon coupling with its ground state, Boltzmann resistivity and Eliashberg equations (5 atoms, 432 k-points, 16-point q-mesh, 16,000-point fine k- and q-mesh): 41 min on 16 vCPUs (AMD EPYC).", "Together these used 11 vCPU-hours."]}}